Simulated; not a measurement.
{"series": "The ions of Y(NEtMe)2X, in the gas", "what_changes": "the ligand X", "about": "These values are gathered from the members' own records, and the series may have further members that aren't given here. A pair of members is compared in the methods that have both. The methods disagree on it if two put it in opposite orders, each by more than any stated margin, and it's otherwise too close to tell if one is within that margin. Signs are counted likewise. A percentage is null where the mean size is within the margin. Agreement between methods doesn't show that they're right.", "quantities": [{"quantity": "the vertical ionisation energy, in eV", "methods_and_checks": ["Single points in PySCF, in a triple-zeta basis with diffuse functions (quadruple zeta for CCSD(T)), on ωB97X-D3(BJ) structures, with a shared spin–orbit shift and, unless the value is vertical, zero-point energy. A member may never have been made. The check that follows covers only the members that are marked as within it. On 24 measured vertical ionisation energies of transition metals' compounds (d⁰ and d¹⁰ halides and oxides, metallocenes and two carbonyls), ωB97M-V is off by a mean of 0.22 eV (2.3%), which passes the limit of 5% that was set beforehand, as do its trends."], "members": [{"member": "YH(NEtMe)2 (X = H)", "ωB97M-V": 7.67, "PBE0-D3(BJ)": 7.23, "r²SCAN-D4": 6.99, "B2GP-PLYP-D3(BJ)": 7.65}, {"member": "Y(NH2)(NEtMe)2 (X = NH2, amido)", "ωB97M-V": 7.38, "PBE0-D3(BJ)": 6.93, "r²SCAN-D4": 6.65, "B2GP-PLYP-D3(BJ)": 7.38}, {"member": "Y(NEtMe)2(OH) (X = OH, hydroxo)", "ωB97M-V": 7.37, "PBE0-D3(BJ)": 6.94, "r²SCAN-D4": 6.69, "B2GP-PLYP-D3(BJ)": 7.37}], "agreement": {"margin": 0.05, "all methods": {"on_each_member's_sign": {"agree": 3, "disagree": 0}, "on_each_pair's_order": {"agree": 2, "disagree": 0, "too_close_to_tell": 1}}, "PBE0-D3(BJ) against ωB97M-V": {"on_each_member's_sign": {"agree": 3, "disagree": 0}, "on_each_pair's_order": {"agree": 2, "disagree": 0, "too_close_to_tell": 1}, "mean_difference": -0.44, "mean_absolute_difference_as_percent_of_the_mean_size": 5.9, "mean_absolute_difference_in_changes_between_members_as_percent_of_their_mean_size": 6.7}, "r²SCAN-D4 against ωB97M-V": {"on_each_member's_sign": {"agree": 3, "disagree": 0}, "on_each_pair's_order": {"agree": 2, "disagree": 0, "too_close_to_tell": 1}, "mean_difference": -0.697, "mean_absolute_difference_as_percent_of_the_mean_size": 9.3, "mean_absolute_difference_in_changes_between_members_as_percent_of_their_mean_size": 16.7}, "B2GP-PLYP-D3(BJ) against ωB97M-V": {"on_each_member's_sign": {"agree": 3, "disagree": 0}, "on_each_pair's_order": {"agree": 2, "disagree": 0, "too_close_to_tell": 1}, "mean_difference": -0.00667, "mean_absolute_difference_as_percent_of_the_mean_size": 0.1, "mean_absolute_difference_in_changes_between_members_as_percent_of_their_mean_size": 6.7}}}, {"quantity": "the adiabatic ionisation energy, in eV", "methods_and_checks": ["Single points in PySCF, in a triple-zeta basis with diffuse functions (quadruple zeta for CCSD(T)), on ωB97X-D3(BJ) structures, with a shared spin–orbit shift and, unless the value is vertical, zero-point energy. A member may never have been made. Each ion has the lowest form that any start reached. Other isomers weren't searched for, and may lie lower. The check that follows covers only the members that are marked as within it. On 23 measured adiabatic ionisation energies of transition metals' compounds (small oxides, carbonyls, Cp compounds and three monofluorides), ωB97M-V is off by a mean of 0.22 eV (2.9%), which passes the limit of 5% that was set beforehand, as do its trends."], "members": [{"member": "YH(NEtMe)2 (X = H)", "note": "YH(NEtMe)2⁺ has 2 new Y–C contacts at a bonding distance (2.69, 3.03 Å) and 2 new Y–H contacts at a bonding distance (2.53, 2.54 Å). So this value isn't comparable with an intact ion's.", "ωB97M-V": 6.96, "PBE0-D3(BJ)": 6.84, "r²SCAN-D4": 6.71, "B2GP-PLYP-D3(BJ)": 6.95}, {"member": "Y(NH2)(NEtMe)2 (X = NH2, amido)", "note": "Y(NH2)(NEtMe)2⁺ has 1 new Y–C contact at a bonding distance (2.74 Å). So this value isn't comparable with an intact ion's.", "ωB97M-V": 6.74, "PBE0-D3(BJ)": 6.57, "r²SCAN-D4": 6.42, "B2GP-PLYP-D3(BJ)": 6.73}, {"member": "Y(NEtMe)2(OH) (X = OH, hydroxo)", "note": "Y(NEtMe)2(OH)⁺ has 1 new Y–C contact at a bonding distance (2.79 Å). So this value isn't comparable with an intact ion's.", "ωB97M-V": 6.68, "PBE0-D3(BJ)": 6.53, "r²SCAN-D4": 6.41, "B2GP-PLYP-D3(BJ)": 6.67}], "agreement": {"margin": 0.05, "all methods": {"on_each_member's_sign": {"agree": 3, "disagree": 0}, "on_each_pair's_order": {"agree": 2, "disagree": 0, "too_close_to_tell": 1}}, "PBE0-D3(BJ) against ωB97M-V": {"on_each_member's_sign": {"agree": 3, "disagree": 0}, "on_each_pair's_order": {"agree": 2, "disagree": 0, "too_close_to_tell": 1}, "mean_difference": -0.147, "mean_absolute_difference_as_percent_of_the_mean_size": 2.2, "mean_absolute_difference_in_changes_between_members_as_percent_of_their_mean_size": 17.9}, "r²SCAN-D4 against ωB97M-V": {"on_each_member's_sign": {"agree": 3, "disagree": 0}, "on_each_pair's_order": {"agree": 2, "disagree": 0, "too_close_to_tell": 1}, "mean_difference": -0.28, "mean_absolute_difference_as_percent_of_the_mean_size": 4.1, "mean_absolute_difference_in_changes_between_members_as_percent_of_their_mean_size": 25.0}, "B2GP-PLYP-D3(BJ) against ωB97M-V": {"on_each_member's_sign": {"agree": 3, "disagree": 0}, "on_each_pair's_order": {"agree": 3, "disagree": 0}, "mean_difference": -0.01, "mean_absolute_difference_as_percent_of_the_mean_size": 0.1, "mean_absolute_difference_in_changes_between_members_as_percent_of_their_mean_size": 0.0}}}, {"quantity": "the adiabatic electron affinity, in eV", "methods_and_checks": ["Single points in PySCF, in a triple-zeta basis with diffuse functions (quadruple zeta for CCSD(T)), on ωB97X-D3(BJ) structures, with a shared spin–orbit shift and, unless the value is vertical, zero-point energy. A member may never have been made. Each ion has the lowest form that any start reached. Other isomers weren't searched for, and may lie lower. The check that follows covers only the members that are marked as within it. On 36 measured adiabatic electron affinities of transition metals' compounds (mostly oxides and carbonyls, with only two halides), ωB97M-V is off by a mean of 0.20 eV (9.8%), which passes the limit of 12% that was set beforehand, as do its trends."], "members": [{"member": "YH(NEtMe)2 (X = H)", "ωB97M-V": 0.38, "PBE0-D3(BJ)": 0.54, "r²SCAN-D4": 0.59, "B2GP-PLYP-D3(BJ)": 0.48}, {"member": "Y(NH2)(NEtMe)2 (X = NH2, amido)", "ωB97M-V": 0.23, "PBE0-D3(BJ)": 0.4, "r²SCAN-D4": 0.44, "B2GP-PLYP-D3(BJ)": 0.33}, {"member": "Y(NEtMe)2(OH) (X = OH, hydroxo)", "ωB97M-V": 0.26, "PBE0-D3(BJ)": 0.45, "r²SCAN-D4": 0.49, "B2GP-PLYP-D3(BJ)": 0.37}], "agreement": {"margin": 0.05, "all methods": {"on_each_member's_sign": {"agree": 3, "disagree": 0}, "on_each_pair's_order": {"agree": 2, "disagree": 0, "too_close_to_tell": 1}}, "PBE0-D3(BJ) against ωB97M-V": {"on_each_member's_sign": {"agree": 3, "disagree": 0}, "on_each_pair's_order": {"agree": 2, "disagree": 0, "too_close_to_tell": 1}, "mean_difference": 0.173, "mean_absolute_difference_as_percent_of_the_mean_size": 59.8, "mean_absolute_difference_in_changes_between_members_as_percent_of_their_mean_size": 20.0}, "r²SCAN-D4 against ωB97M-V": {"on_each_member's_sign": {"agree": 3, "disagree": 0}, "on_each_pair's_order": {"agree": 2, "disagree": 0, "too_close_to_tell": 1}, "mean_difference": 0.217, "mean_absolute_difference_as_percent_of_the_mean_size": 74.7, "mean_absolute_difference_in_changes_between_members_as_percent_of_their_mean_size": 13.3}, "B2GP-PLYP-D3(BJ) against ωB97M-V": {"on_each_member's_sign": {"agree": 3, "disagree": 0}, "on_each_pair's_order": {"agree": 2, "disagree": 0, "too_close_to_tell": 1}, "mean_difference": 0.103, "mean_absolute_difference_as_percent_of_the_mean_size": 35.6, "mean_absolute_difference_in_changes_between_members_as_percent_of_their_mean_size": 6.7}}}, {"quantity": "the peak of the total cross section for ionisation by electrons, in Å²", "methods_and_checks": ["The binary-encounter-Bethe (BEB) model, on PySCF's Hartree–Fock orbitals with its threshold moved to DFT's ionisation energy, or on G₀W₀'s levels from ωB97X-D3(BJ). Both have core potentials beyond Ne. On 1 measured peak cross section of a transition metal's compound, BEB on Hartree–Fock's levels is off by 0.30 Å² (2.0%), but that is too few to judge."], "members": [{"member": "YH(NEtMe)2 (X = H)", "BEB on Hartree–Fock's levels": 25.8, "BEB on G₀W₀'s levels": 29.3}, {"member": "Y(NH2)(NEtMe)2 (X = NH2, amido)", "BEB on Hartree–Fock's levels": 28.1, "BEB on G₀W₀'s levels": 32.1}, {"member": "Y(NEtMe)2(OH) (X = OH, hydroxo)", "BEB on Hartree–Fock's levels": 27.2, "BEB on G₀W₀'s levels": 31.1}], "agreement": {"BEB on G₀W₀'s levels against BEB on Hartree–Fock's levels": {"on_each_member's_sign": {"agree": 3, "disagree": 0}, "on_each_pair's_order": {"agree": 3, "disagree": 0}, "mean_difference": 3.8, "mean_absolute_difference_as_percent_of_the_mean_size": 14.1, "mean_absolute_difference_in_changes_between_members_as_percent_of_their_mean_size": 21.7}}}, {"quantity": "the mean static electronic polarisability, in Å³", "methods_and_checks": ["ωB97M-V without its VV10 term, in PySCF, with all electrons in x2c-TZVPPall and diffuse functions. The polarisability is the electronic part alone, from the dipole in small static fields. The check that follows covers only the members that are marked as within it. On 16 measured polarisabilities (of hydrides, halides, three metallocenes and OsO4), ωB97M-V is off by a mean of 0.31 Å³ (3.6%), which passes the limit of 6% that was set beforehand, as do its trends."], "members": [{"member": "YH(NEtMe)2 (X = H)", "ωB97M-V": 21.3}, {"member": "Y(NH2)(NEtMe)2 (X = NH2, amido)", "ωB97M-V": 21.9}, {"member": "Y(NEtMe)2(OH) (X = OH, hydroxo)", "ωB97M-V": 20.9}]}]}